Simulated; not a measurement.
{"formula": "SrSc4Au5", "space_group": "P4/mmm", "property": "electric field gradients and quadrupole couplings", "method": {"name": "r²SCAN", "program": "dft", "known_error": "These runs use's own PAW data, which differ from the ground state's."}, "notes": ["The gradients are for atoms at rest. Vzz is the tensor's principal value of largest size. A coupling is the size of eQVzz/h, for the isotope's tabulated quadrupole moment Q (Stone, IAEA, INDC(NDS)-0833, 2021). A site's number counts its element's sites in the structure's order.", "Spin–orbit coupling is left out, which can move the gradients at and beside Au. In our tests it moved some heavy elements' by next to nothing, and Bi's in Bi₂Se₃ by over half."], "caution": "Some of these results are doubtful; see the notes after them.", "values": {"sites": {"Sr": {"Vzz_1e21_V_per_m2": -8.37, "asymmetry": 0.0, "isotope": "87Sr", "quadrupole_coupling_size_MHz": 61.8, "highest_NQR_line_MHz": 10.3}, "Sc1": {"Vzz_1e21_V_per_m2": 0.67, "asymmetry": 0.0, "isotope": "45Sc", "quadrupole_coupling_size_MHz": 3.58, "highest_NQR_line_MHz": 0.766}, "Sc2": {"Vzz_1e21_V_per_m2": 0.11, "asymmetry": 0.0, "isotope": "45Sc", "quadrupole_coupling_size_MHz": 0.592, "highest_NQR_line_MHz": 0.127}, "Au1": {"Vzz_1e21_V_per_m2": -1.52, "asymmetry": 0.0, "Vzz_axis": "along c", "isotope": "197Au", "quadrupole_coupling_size_MHz": 20.1, "highest_NQR_line_MHz": 10.1}, "Au2": {"Vzz_1e21_V_per_m2": -4.17, "asymmetry": 0.0, "Vzz_axis": "along c (towards a neighbouring Au)", "isotope": "197Au", "quadrupole_coupling_size_MHz": 55.2, "highest_NQR_line_MHz": 27.6}, "Au3": {"Vzz_1e21_V_per_m2": -6.52, "asymmetry": 0.0, "Vzz_axis": "along c (towards a neighbouring Au)", "isotope": "197Au", "quadrupole_coupling_size_MHz": 86.2, "highest_NQR_line_MHz": 43.1}}}, "structure": {"cell": {"a": 3.443, "c": 17.477}, "sites": [["Sr", "1a", 0, 0, 0], ["Sc", "2g", 0, 0, 0.2137], ["Sc", "2g", 0, 0, 0.4053], ["Au", "1d", 0.5, 0.5, 0.5], ["Au", "2h", 0.5, 0.5, 0.1301], ["Au", "2h", 0.5, 0.5, 0.3103]], "relaxed_in": "r²SCAN", "starting_structure": "a calculated one from the Alexandria database"}, "ground_state": {"method": "r²SCAN", "program": "dft", "energy_above_hull_meV_per_atom": 29, "magnetic_order": "none"}, "notes_on_the_results": {"notes": ["By Löwdin's projections in the DFT code, Au1's d orbitals hold 9.61 electrons, and dxy + dx²−y² − (dxz + dyz)/2 − dz² is 0.00, with z along the axis of Vzz; Au2's d orbitals hold 9.61 electrons, and dxy + dx²−y² − (dxz + dyz)/2 − dz² is 0.00, with z along the axis of Vzz; Au3's d orbitals hold 9.61 electrons, and dxy + dx²−y² − (dxz + dyz)/2 − dz² is 0.00, with z along the axis of Vzz. These counts move charge from anions to cations, so they compare only between sites with like neighbours, and to about 0.03 electron. A positive imbalance makes Vzz more positive, but uneven p orbitals, which aren't counted, often outweigh it.", "The gradient at Au1, Au2 and Au3 is less sure than the known error says. Those of linear gold(I) were 11 to 38% too small, and those of square-planar gold(III) up to 1.9 mm/s off, most of all where the measured one is near zero.", "At Sr, Sc1 and Sc2, a coarser mesh of k-points may change the gradient by up to a quarter, or by 0.04 × 10²¹ V/m² where it is small."]}, "run_times": {"this_property": ["r²SCAN single point with electric field gradients (10 atoms, 1,944 k-points): 3.4 min on 4 vCPUs (Intel Xeon).", "r²SCAN single point with electric field gradients on a coarser k-mesh as a check (10 atoms, 900 k-points): 81 s on 4 vCPUs (Intel Xeon).", "r²SCAN single point (10 atoms, 392 k-points): 29 s on 4 vCPUs (AMD EPYC).", "Together these used 21 vCPU-minutes."]}}